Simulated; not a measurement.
{"formula": "Zr3Fe", "space_group": "C2/m", "property": "electric field gradients and quadrupole couplings", "method": {"name": "r²SCAN", "program": "dft", "known_error": "In our tests on 74 crystals, none a known magnet or with a U, 83 quadrupole couplings lay typically 10% from the measured ones, but small ones can be far off, and in four salts with nearly degenerate d orbitals Fe's Mössbauer splittings were mostly 1.6 to 3 times too large."}, "notes": ["The gradients are for atoms at rest. Vzz is the tensor's principal value of largest size. A coupling is the size of eQVzz/h, for the isotope's tabulated quadrupole moment Q (Stone, IAEA, INDC(NDS)-0833, 2021). A site's number counts its element's sites in the structure's order.", "The gradients are those of the magnetic state, whose order, uneven filling of the orbitals or slight distortion can give a site a gradient or an asymmetry that the structure's symmetry forbids. Where it makes a site's atoms differ, the largest is given. An NQR line leaves out the hyperfine field of that order, which would split it.", "The remaining notes are on the crystal's structure and ground state.", "r²SCAN puts the magnetic metals Cr, Fe and Co too low in energy beside many of their compounds, so one that has been made can seem unstable, most of all where that element is among its competing phases.", "r²SCAN can give a metal moments that are too large, or that the real one lacks, and can choose the wrong order."], "caution": "Some of these results are doubtful; see the notes after them.", "values": {"sites": {"Zr1": {"Vzz_1e21_V_per_m2": 5.12, "asymmetry": 0.06, "Vzz_axis": "along c", "isotope": "91Zr", "quadrupole_coupling_size_MHz": 21.8, "highest_NQR_line_MHz": 6.54}, "Zr2": {"Vzz_1e21_V_per_m2": -1.55, "asymmetry": 0.27, "Vzz_axis": "at 46° to its shortest bond (to Fe)", "isotope": "91Zr", "quadrupole_coupling_size_MHz": 6.61, "highest_NQR_line_MHz": 1.95}, "Zr3": {"Vzz_1e21_V_per_m2": -2.74, "asymmetry": 0.63, "Vzz_axis": "at 55° to its shortest bond (to Fe)", "isotope": "91Zr", "quadrupole_coupling_size_MHz": 11.7, "highest_NQR_line_MHz": 3.28}, "Fe": {"Vzz_1e21_V_per_m2": 4.26, "asymmetry": 0.3}}}, "structure": {"cell": {"a": 11.043, "b": 3.307, "c": 8.854, "beta": 91.85}, "sites": [["Zr", "4i", 0.0718, 0, 0.2599], ["Zr", "4i", 0.3594, 0, 0.4363], ["Zr", "4i", 0.3662, 0, 0.0535], ["Fe", "4i", 0.238, 0, 0.7635]], "relaxed_in": "r²SCAN", "starting_structure": "a measured one from the Crystallography Open Database"}, "ground_state": {"method": "r²SCAN", "program": "dft", "energy_above_hull_meV_per_atom": 77, "magnetic_order": "antiferromagnetic"}, "notes_on_the_results": {"notes": ["At Fe, a coarser mesh of k-points may change the gradient by up to a quarter, or by 0.04 × 10²¹ V/m² where it is small.", "The remaining notes are on the crystal's structure and ground state.", "The crystal's relaxation began in space group Cmcm with 8 atoms in the primitive cell, and didn't keep that symmetry.", "Against the structure on which the magnetic orders were first compared, the lowest one's relaxation strains the crystal by up to 1.6% and shifts atoms by up to 0.12 Å."]}, "run_times": {"this_property": ["r²SCAN single point with electric field gradients, 2 runs (16 atoms, spin-polarised): 68 s (320 k-points) and 81 s (640 k-points) on 16 vCPUs (AMD EPYC)."]}}